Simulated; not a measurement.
{"formula": "Na3CoSc3O8", "space_group": "R-3m", "property": "a calculation that gave no result", "of": {"calculation": "magnetocrystalline anisotropy", "settings": {"functional": "r2SCAN", "self-consistent": false}}, "method": {"name": "magnetocrystalline anisotropy, for the crystal as relaxed in r²SCAN+U (U = 2.3 eV on Co)", "program": "dft"}, "notes": ["The remaining notes are on the crystal's structure and ground state.", "In our tests on oxides, the gap in r²SCAN with a U missed measured ones by 0.5 eV on average, and was about as often too wide as too narrow.", "r²SCAN+U can choose the wrong magnetic order, or give one to a crystal that really has none."], "structure": {"cell": {"a": 6.167, "c": 16.206}, "sites": [["Na", "9d", 0.5, 0, 0.5], ["Co", "3a", 0, 0, 0], ["Sc", "9e", 0.5, 0, 0], ["O", "6c", 0, 0, 0.2661], ["O", "18h", 0.1531, 0.8469, 0.0639]], "relaxed_in": "r²SCAN+U (U = 2.3 eV on Co)", "starting_structure": "a calculated one from the Alexandria database"}, "ground_state": {"method": "r²SCAN+U", "program": "dft", "energy_above_hull_meV_per_atom": 52, "magnetic_order": "antiferromagnetic"}, "notes_on_the_results": {"notes": ["The anisotropy is not settled, since second variation comes out unstable, and self-consistent runs alone aren't made for an order of so low a symmetry. The finest k-mesh has 48 points, with a smearing of 0.05 eV. An unstable response may be the method's fault, or the calculated collinear order may be no minimum."]}, "run_times": {"this_calculation": ["r²SCAN single point with force-theorem magnetic anisotropy, stopped by an error, 3 runs (30 atoms, 24 k-points, spin-polarised): 90 s to 3.6 min each on 16 vCPUs (Intel Xeon), summing to 7.8 min.", "r²SCAN single point, 2 runs (30 atoms, spin-polarised): 72 s (48 k-points) and 80 s (24 k-points) on 16 vCPUs (Intel Xeon).", "pymatgen, Ewald sums of magnetic dipoles: 2 s on 4 vCPUs (AMD EPYC).", "Together these used 2.8 vCPU-hours."]}}